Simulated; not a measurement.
{"what": "Modifying a surface, as before an etch: O replaced by 2 F, on bare α-quartz SiO₂(0001), closed by siloxane bridges", "coverage": "1 exchange in the cell, which is 0.7 per nm², or 1/7 for each (1×1) cell of the unreconstructed face", "series": "The coverage changes, through 1, 2, 4, 5, 7 and 10 in the cell.", "method": "Plane-wave PAW DFT in our DFT code, with a smooth cutoff centred on 570 eV, a Γ-centred 2×2 mesh, a dipole correction, and Gaussian smearing of 0.02 eV, extrapolated to zero. Slabs and gases were relaxed in r²SCAN+rVV10. RPBE, rev-vdW-DF2 and HSE06 are single points on the r²SCAN+rVV10 structures and lattice, and of those only rev-vdW-DF2 has dispersion. The cell keeps the untreated lattice, so a modified layer can be strained. Energies have no zero-point, thermal or spin–orbit terms, and none is a barrier. Each slab's energy had a search for lower electronic states, spin-polarised ones included (a lighter one in HSE06). Each gas is the lowest of a few shapes, in each functional's own lowest spin, which needn't be the measured ground state.", "starting_surface": "H₁₄O₇₇Si₃₅, over 143.6 Å². The slab was cut from the bulk crystal, with five planes of Si. Its lowest layers are held at the bulk's places, and their cut bonds are capped with OH. Its top was annealed with the learned potential PET-MAD-S 1.6, and r²SCAN+rVV10 then chose among several forms. Its highest filled level lies at its back.", "search": "Basin hopping with short anneals, on the learned potentials PET-MAD-XS and PET-MAD-S (1.6), which have no spin, tried 5,041 structures, with the added atoms on the surface, in its bonds and beneath it. The lowest structures with other added elements were also tried here, first on a learned potential. The surface's own atoms could move, but none was added or lost beyond the exchange, which fixes only the net composition. A structure didn't count if a molecule had come off, if two like added atoms had bonded, if one lay among the held atoms, or if it stood over 6 Å above the starting top. DFT calculated 3 of them and relaxed 3, with PET-MAD-S choosing the optimiser's steps. The lowest in this cell needn't be the real surface's form, nor one that it can reach.", "known_errors": "This surface's values haven't been checked against measurements. On elemental metals, r²SCAN+rVV10 overbound 14 measured adatoms by a mean 12% of their bonds (0.41 eV), and RPBE erred by 5%. Against nine measured enthalpies of reactions among main-group gases, the bare electronic energies were off by a mean 2% (0.16 eV) in r²SCAN+rVV10, 8% in RPBE, 5% in rev-vdW-DF2 and 2% in HSE06. Against four of tungsten's fluorides, which also lack spin–orbit coupling, r²SCAN+rVV10 overbound by a mean 7% (0.9 eV). Removal energies haven't been checked against measurements, and aren't etch rates. They can jump by several eV between coverages, with how well the hole heals. Of about 1,600 whose remaining atoms another calculation also reached, a fifth were over 10% lower with the rest in its lowest known form. RPBE's removal energies can be far below the others'. In one test each on Si, TiN and HfO₂, relaxing the slabs in RPBE at its own volume raised them by 1, 5 and 19% (up to 0.65 eV), which closed under a fifth of that difference. A second search, twice as hard and from another seed, ended over 0.05 eV a cell above or below the first in 3 of 78 plain overlayers, and in 33 of 76 rebuilt layers. Those 33 differed by a median 3% of the mean reaction energy (0.04 eV), and four by over 10%. On the same structures and one k-point, VASP differed from our DFT code by a mean 0.7% in both 173 reaction energies (0.01 eV) and 100 removal energies (0.03 eV). Lower structures can still have been missed. A rebuilt layer's shift of levels depends on the structure that its search ended in, which all the methods share. In 76 such layers a second search moved it by a mean 22% (0.24 eV) in r²SCAN+rVV10, and by up to 2 eV, with a change of sign. It moved 78 plain overlayers' shifts by a mean 4%, and seven of those by 0.05 to 0.5 eV.", "lowest_structure_in_r²SCAN+rVV10": "Back bonds broken in the cell, besides those of the atoms that were exchanged: 0. Added atoms that lie beneath a neighbour: 0. Added atoms that lie within the surface, under atoms that they aren't bonded to: 1. Atoms other than H, N, O, S and halogens that lie over 1.2 Å from the starting places that they best match: 1 Si (up to 1.4 Å).", "reaction_energies_eV (negative is downhill)": [{"reaction": "O(surface) + 2 HF(g) → 2 F(surface) + H₂O(g)", "mean_from_the_starting_surface": {"r²SCAN+rVV10": -1.82, "RPBE": -1.78, "rev-vdW-DF2": -1.73, "HSE06": -1.73}, "methods_on_its_sign": "they agree"}, {"reaction": "O(surface) + F₂(g) → 2 F(surface) + 1/2 O₂(g)", "mean_from_the_starting_surface": {"r²SCAN+rVV10": -4.96, "RPBE": -4.82, "rev-vdW-DF2": -4.73, "HSE06": -4.93}, "methods_on_its_sign": "they agree"}], "the_modified_layer": {"about": "All in r²SCAN+rVV10, as means over each group. For the surface's own atoms, two numbers are the values before and after the modification. Bonds are judged by distance. A back bond joins two of the starting surface's atoms, other than H and terminal groups, and counts as broken once it's 25% longer or another atom has gone into it. ICOHP (more negative for a stronger covalent bond, and not a bond energy) and the bond order ICOBI come from our DFT code's own, still provisional projection, and compare only between bonds of the same elements. Bader's charges are left out where their basins are in doubt. Löwdin's depend on the projection, and show only trends.", "added_atoms": [{"atoms": "2 F, bonded to 1 Si", "height_over_those_Å": 0.88, "Bader_charge_e": -0.87, "Löwdin_charge_e": -0.47, "F–Si": {"length_Å": 1.569, "ICOHP_eV": -9.16, "ICOBI": 0.68}}], "lowest_and_highest_added_atom_over_the_starting_top_Å": [-3.03, 2.26], "mean_distance_to_the_nearest_like_added_atom_Å": {"F": 5.31}, "the_surface's_atoms": [{"atoms": "2 Si, bonded to 1 F of the added atoms", "rise_Å": 0.66, "Bader_charge_e": [3.35, 3.37], "change_of_Löwdin_charge_e": 0.09, "back_bonds_an_atom": {"before": 4.0, "kept": 3.0, "lost_in_the_exchange": 1.0}, "kept_back_bonds": {"to": "O", "length_Å": [1.609, 1.605], "ICOHP_eV": [-9.12, -9.18], "ICOBI": [0.759, 0.763]}}], "broken_back_bonds_in_the_cell": 0}, "levels_eV": {"about": "The edges are the highest filled and lowest empty levels on the mesh, from the vacuum over the top face. The whole slab's are often states of its untreated back, so the upper half's take only levels with a third or more of their weight above about the starting slab's middle, and can jump by 1 eV or more as a level crosses that share. They are a thin slab's, which may be surface states, and aren't the bulk's ionisation energy or electron affinity.", "edges": {"r²SCAN+rVV10": {"before": {"whole_slab": [-8.75, -2.26], "upper_half": [-8.84, -1.56]}, "after": {"whole_slab": [-8.81, -2.31], "upper_half": [-9.0, -1.62]}}, "HSE06": {"before": {"whole_slab": [-9.69, -1.99], "upper_half": [-9.74, -1.36]}, "after": {"whole_slab": [-9.74, -2.05], "upper_half": [-9.91, -1.44]}}}, "rise_of_the_vacuum_level_over_the_held_atoms'_potential": {"r²SCAN+rVV10": 0.06, "RPBE": 0.06, "rev-vdW-DF2": 0.05, "HSE06": 0.06}}, "other_structures": {"others_that_r²SCAN+rVV10_relaxed_to_within_0.01_to_0.2_eV_a_cell": 0, "some_with_other_sites_or_bonds (which needn't be the next lowest)": [{"r²SCAN+rVV10_energy_above_this_one_eV_a_cell": 0.97, "added_atoms": "2 F bonded to 1 Si. Broken bonds of the surface's own: 1. New ones: 1."}]}, "structure": {"about": "Relaxed in r²SCAN+rVV10, in Cartesian Å, and without its 42 deepest atoms.", "cell": [[12.878, 0.0, 0.0], [-6.439, 11.153, 0.0], [0.0, 0.0, 27.0]], "added": ["F 7.42 7.31 12.19", "F 7.39 7.84 6.91"], "others": ["Si 7.74 7.65 10.70", "O -3.76 8.46 10.60", "O 6.54 8.49 10.07", "O 4.54 10.13 9.95", "O 5.42 5.43 9.93", "O 6.29 0.46 9.93", "O 1.74 2.21 9.92", "O 10.01 3.77 9.90", "O 0.76 6.99 9.88", "O 1.92 10.06 9.86", "O -0.86 2.10 9.84", "O 2.79 5.29 9.84", "O 3.70 0.50 9.82", "O 7.39 3.73 9.82", "O 7.91 6.30 9.82", "O -1.91 6.81 9.76", "O 8.74 1.49 9.72", "O -5.86 11.04 9.72", "O 4.23 3.10 9.71", "O 3.28 7.85 9.70", "O -1.49 9.36 9.62", "O -0.40 4.70 9.61", "Si -2.61 8.23 9.49", "Si 6.02 9.83 9.37", "Si 6.88 5.18 9.31", "Si 7.76 0.29 9.31", "Si 3.20 1.94 9.30", "Si 3.26 9.41 9.30", "Si 2.23 6.70 9.30", "Si 4.15 4.65 9.29", "Si 0.48 1.43 9.29", "Si 8.72 3.04 9.27", "Si -1.41 3.50 9.27", "Si -1.44 10.92 9.25", "Si -0.52 6.25 9.21", "O -3.23 8.27 8.00", "O 5.89 9.68 7.76", "O 6.79 5.12 7.70", "O 7.65 0.23 7.70", "O 2.12 6.61 7.68", "O 3.09 1.87 7.68", "O 3.32 9.58 7.67", "O 4.23 4.78 7.67", "O 0.53 1.56 7.66", "O -1.54 3.40 7.66", "O 8.78 3.17 7.65", "O -1.35 11.11 7.63", "O -0.46 6.45 7.58", "Si 4.65 9.44 6.74", "Si 5.56 4.69 6.73", "Si 1.85 1.48 6.72", "Si -0.02 11.03 6.71", "Si 10.09 3.06 6.70", "Si 0.89 6.27 6.69", "Si -3.93 7.83 6.64", "O -3.61 6.34 6.16", "O 5.60 3.18 6.15", "O 0.02 9.52 6.14", "O -4.57 11.13 6.14", "O 0.92 4.76 6.13", "O 4.60 7.96 6.11", "O 10.10 1.57 6.11", "O 4.76 10.47 5.51", "O -3.52 8.85 5.46", "O 1.93 2.47 5.45", "O 6.52 0.87 5.45", "O 5.62 5.66 5.45", "O 10.20 4.06 5.44", "O 1.03 7.25 5.42", "Si -3.97 10.30 4.89", "Si 1.54 3.93 4.89", "Si 0.63 8.71 4.89", "Si 6.14 2.33 4.89", "Si 5.22 7.11 4.89", "Si 10.74 0.74 4.89", "Si -3.05 5.52 4.89", "O -2.71 11.10 4.29", "O 2.81 4.72 4.29", "O 1.89 9.50 4.29", "O 7.41 3.13 4.29", "O 6.49 7.91 4.29", "O -0.87 1.54 4.29", "O -1.79 6.32 4.29"]}, "run_times": ["r²SCAN+rVV10 relaxation of the starting surface in our DFT code, with other functionals' single points (126 atoms): 661 s on 16 vCPUs (AMD EPYC).", "r²SCAN+rVV10 relaxations of a gas in our DFT code, with other functionals' single points, 4 runs (2 to 3 atoms): 143 to 1,851 s each on 8 vCPUs (AMD EPYC).", "relaxations with the treatment undone, on the learned potential PET-MAD-S (1.6): 182 s on 16 vCPUs (AMD EPYC 9755).", "HSE06 single points in our DFT code, from r²SCAN+rVV10's states, 2 runs (126 to 127 atoms): 1,270 to 1,508 s each on 32 vCPUs (AMD EPYC 9755, Intel Xeon).", "basin hopping on the learned potentials PET-MAD-XS and PET-MAD-S (1.6), 2 runs (127 atoms): 1,004 to 1,552 s each on 16 vCPUs (AMD EPYC).", "r²SCAN+rVV10 relaxations of a coverage's candidates in our DFT code, with other functionals' single points (127 atoms): 1,518 s on 16 vCPUs (AMD EPYC 9755).", "relaxations with a learned potential, and not DFT, 2 runs (127 atoms): 1 s each on one shared H100.", "a look for atoms to remove, on the learned potential PET-MAD-S (1.6): 1 s on 16 vCPUs (AMD EPYC 9755)."]}